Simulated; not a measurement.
{"formula": "Sn2O(CN2)", "space_group": "Pccn", "property": "spin–orbit splittings at the band edges", "method": {"name": "r²SCAN with spin–orbit coupling", "program": "dft", "known_error": "In our tests on 11 semiconductors with no atom heavier than tellurium, r²SCAN's split-off energies were typically 5% under the measured ones (in Carrier and Wei, arXiv:cond-mat/0403409), while its gaps are usually too narrow, and its spin splittings have had only one test against measurement (Sakano et al., arXiv:1205.3005)."}, "notes": ["The bands, and so the gap, were made self-consistent with spin–orbit coupling, with no atom moved.", "The crystal has an inversion, which with time reversal keeps every level twofold, so no band's spins are split.", "Coordinates of k are in the reciprocal axes of the conventional cell.", "The remaining notes are on the crystal's structure and ground state.", "The gap in r²SCAN is typically 20 to 30% too narrow, by our tests."], "structure": {"cell": {"a": 5.46, "b": 13.506, "c": 5.561}, "sites": [["Sn", "8e", 0.0476, 0.1505, 0.4651], ["C", "4a", 0, 0, 0], ["O", "4c", 0.25, 0.25, 0.2504], ["N", "8e", 0.1231, 0.0665, 0.0874]], "relaxed_in": "r²SCAN", "starting_structure": "a calculated one from the Materials Cloud three-dimensional crystals database, as copied in the data set Massive Atomic Diversity"}, "values": {"r²SCAN_gap_without_the_coupling_eV": 1.58, "r²SCAN_gap_with_the_coupling_eV": 1.57, "valence_top_at": "Γ", "conduction_bottom_at": "near k = (0, 0, 0.38)", "valence_spin_splitting_meV": 0, "valence_spin_splitting_coefficient_α_eV_Å": 0, "conduction_spin_splitting_meV": 0, "conduction_spin_splitting_coefficient_α_eV_Å": 0}, "ground_state": {"method": "r²SCAN", "program": "dft", "energy_above_hull_meV_per_atom": 78, "magnetic_order": "none"}, "notes_on_the_results": {"notes": ["Without the coupling, neither edge is a threefold level that lies clear of the other bands, so no split-off energy is given."]}, "run_times": {"this_property": ["r²SCAN+SOC single point with band energies (24 atoms, 24 k-points, with a search for the band edges over many further k-points): 21 s on 16 vCPUs (AMD EPYC)."]}}